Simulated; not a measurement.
{"formula": "SrMgSn2Se4", "space_group": "P2/m", "property": "refractive index and optical absorption", "method": {"name": "r²SCAN+rVV10 by independent particles, moved to HSE06's gap, without excitons, local fields, phonons or spin–orbit coupling", "program": "dft", "known_error": "In our tests on 54 crystals with direct gaps over 1.2 eV, it missed the refractive index measured below the gap by 3% on average, while Abbe numbers were about a quarter too high, and absorption near the edge was often only half the measured."}, "notes": ["Coordinates of k are in the reciprocal axes of the conventional cell."], "caution": "Some of these results are doubtful; see the notes after them.", "structure": {"cell": {"a": 7.307, "b": 4.207, "c": 7.332, "beta": 109.23}, "sites": [["Sr", "1a", 0, 0, 0], ["Mg", "1e", 0.5, 0.5, 0], ["Sn", "1f", 0, 0.5, 0.5], ["Sn", "1g", 0.5, 0, 0.5], ["Se", "2m", 0.2714, 0, 0.7658], ["Se", "2n", 0.2652, 0.5, 0.2439]], "relaxed_in": "r²SCAN+rVV10", "starting_structure": "a calculated one from the Alexandria database"}, "values": {"refractive_index_at_long_wavelengths": 3.17, "electronic_permittivity": 10.0, "refractive_index_at_589_nm": 3.68, "refractive_index_at_589_nm_by_polarisation": {"along b": 3.6, "at 8° from c": 3.61, "nearly perpendicular to the bc plane": 3.83}, "birefringence_at_long_wavelengths": 0.058, "birefringence_at_589_nm": 0.227, "abbe_number": null, "onset_of_direct_absorption_at_1_per_μm_eV": 1.45, "onset_above_band_gap_eV": 0.66, "onset_of_direct_absorption_at_10_per_μm_eV": 2.63, "direct_absorption_at_589_nm_per_μm": 4.8, "efficiency_of_an_ideal_solar_cell_0.5_μm_thick_by_direct_absorption_percent": 17.0}, "ground_state": {"method": "r²SCAN+rVV10", "program": "dft", "energy_above_hull_meV_per_atom": 119, "magnetic_order": "none"}, "notes_on_the_results": {"notes": ["Every transition is moved up by 0.21 eV, which makes the least direct gap 0.80 eV, as in HSE06. That is also its band gap.", "The transition across r²SCAN+rVV10's least direct gap, at the zone-boundary point k = (0, 0, 0.5), is weak: its Kane energy 2|p|²/m is 0.49 eV, as a mean over polarisations. The first transition at that point whose mean Kane energy is 1 eV or more lies 1.31 eV higher.", "Direct absorption that is under 1 per μm, but can still matter in a thick piece, begins at the least direct gap of 0.80 eV.", "Some polarisation reaches 1 per μm at 1.35 eV, and at 1.58 eV all of them do, a spread of 0.23 eV. The first polarisation lies at 7° from c and the last at 45° from a, 58° apart.", "Up to 8 eV, the mean ε₂, smoothed by 0.1 eV, has a peak of 19 at 3.7 eV.", "Light of 589 nm lies above the direct gap, so the index there is the real part of a complex one, which we haven't tested and which can change fast with the wavelength. The mean index rises by 0.5569 from 656 to 486 nm, for an Abbe number of 4.8, which doesn't count, since the crystal absorbs at or near those wavelengths.", "Sunlight (AM1.5G) offers 54.5 mA/cm² above the band gap of 0.80 eV, of which a film 500 nm thick on a mirror, with no reflection at its front, absorbs 36.6. With only the radiative loss of a perfect absorber with that gap, a film's efficiency would be 17.0%.", "The onsets share the error of HSE06's gap. In our tests on 27 semiconductors to which it gave under 1 eV, HSE06 missed the measured gap by 0.2 eV on average.", "The remaining notes are on the crystal's structure and ground state.", "At its size, the gap in r²SCAN+rVV10 is typically 20 to 40% too narrow, by our tests, and can be under half the real one."]}, "run_times": {"this_property": ["HSE06 single point with band energies (8 atoms, 80 k-points, bands at 3 k-points): 22 s on 16 vCPUs (AMD EPYC).", "r²SCAN+rVV10 single point with independent-particle optics (8 atoms, 144 k-points, 72-point k-mesh for the optics, 100 bands, k·p interpolation between the k-points): 62 s on 4 vCPUs (Intel Xeon).", "r²SCAN+rVV10 single point with independent-particle optics (8 atoms, 144 k-points, 1 k-point for the optics, 18 empty bands): 30 s on 4 vCPUs (AMD EPYC).", "Together these used 12 vCPU-minutes."]}}